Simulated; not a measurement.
{"reaction": "BMe2(hfac) → BMe2 + hfac", "what": "Loss of hfac from (hexafluoroacetylacetonato)dimethylborane as a radical, in the gas", "ligands": {"Me": "methyl", "hfac": "hexafluoroacetylacetonato"}, "about": "Each species is calculated as one uncharged molecule in vacuum, in its lowest form found, whatever its form in a real solid, liquid or vapour. Molecules are chosen to fill series, and some have never been made.", "series": ["Loss of hfac from MMe2(hfac) as a radical, in the gas", "Loss of X from BMe2X as a radical, in the gas"], "method": {"program": "The DFT code, in Gaussian basis sets, with all electrons and scalar relativity (X2C).", "structures": "Shapes, conformers and spins were searched with the learned potential OrbMol-v2. The lowest few of each spin were then relaxed in PBE0-D3(BJ), which also gave the harmonic vibrations. That used x2c-TZVPPall on C and H, and the energies' basis on other atoms.", "energies": "Single points on those structures, each with a search for lower electronic states, in x2c-TZVPPall (quadruple zeta from K on) with added diffuse functions, and with no counterpoise correction. Open shells are unrestricted, and so is a singlet where that lowers it. Each species has the spin that is lowest in ωB97M-V, which is the main method. ωB97M(2) is a double hybrid.", "CCSD(T)": "On restricted Hartree–Fock orbitals, in x2c-TZVPPall, plus MP2's change on going to x2c-QZVPPall with added diffuse functions. Hf to Hg instead have cc-pwCVTZ-PP and cc-pwCVQZ-PP, with core potentials. The valence is correlated, with any shells just under it, and the rest is frozen. It isn't extrapolated to a complete basis.", "thermal_terms": "An ideal gas at 1 bar, of rigid rotors with PBE0-D3(BJ)'s unscaled harmonic vibrations. The entropy of modes under about 100 cm⁻¹ is damped by Grimme's formula. Only one conformer counts, so entropies and free energies of floppy molecules are rough. All the methods share these terms, and the spin–orbit shift.", "charges_and_bond_orders": "Intrinsic charges and spin populations come from the DFT code's own form of intrinsic atomic orbitals, and bond orders are Wiberg–Mayer indices in similar orbitals.", "spin_orbit_coupling": "Only degenerate radicals' first-order lowering is counted, from their PBE0 orbitals, or for a free atom from the DFT code's built-in PBE atom."}, "check_against_measurements": "This reaction counts as unchecked, as the check had too few cases like it. On 36 measured main-group bond enthalpies (nearly all to H, halogens or alkyls, and none of them to Ga or In), ωB97M-V is off by a mean of 10 kJ/mol (3.1%), and passes the marks that were set beforehand.", "check_of_the_search": "Of 139 random reactions that were searched again, with 2.5 times the effort and other random starts, 0 of 263 species and 2 of 32 saddles came out over 4 kJ/mol lower. The largest fall in a barrier was 41 kJ/mol (13%). The reaction enthalpies moved by a mean of 0.1 kJ/mol (0.04%). That leaves out 1 whose repeat hadn't ended.", "products_less_reactants": {"enthalpy_at_298_K_kJ_per_mol": {"ωB97M-V": 554.0, "PBE0-D3(BJ)": 538.6, "r²SCAN-D4": 528.0, "ωB97M(2)": 556.8, "CCSD(T)": 550.1}, "agreement": "The 5 values agree on its sign. They span 29 kJ/mol, or 5% of ωB97M-V's.", "its_parts_kJ_per_mol": {"ωB97M-V electronic energy": 573.4, "spin–orbit shift": 0.0, "PBE0-D3(BJ) zero-point energy": -25.2, "heating to 298 K": 5.8}, "PBE0-D3(BJ)_entropy_at_298_K_J_per_mol_K": 230, "ωB97M-V_Gibbs_energy_at_1_bar_kJ_per_mol": {"298 K": 485, "500 K": 439, "700 K": 392}, "D3(BJ)_dispersion's_part_of_PBE0's_value_kJ_per_mol": 13.6}, "the_broken_bond_in_PBE0-D3(BJ)": {"ligand": "hfac", "binds": "by 2 of its 2 possible donor atoms", "distances_Å": {"B–O": [1.575, 1.575]}, "sum_of_those_bonds'_orders": 1.33, "ligand's_intrinsic_charge_e": -0.09, "ligand's_Bader_charge_e": -0.81, "electronic_energy_to_part_the_unrelaxed_fragments_kJ_per_mol": 609, "their_relaxation_afterwards_kJ_per_mol": {"the rest": -9, "the ligand": -43}}, "ceilings_on_the_rate": {"method": "A rough ceiling, as no path was searched: the equilibrium constant, times the rate at which the two products would rejoin if every collision of hard spheres 5 Å across did so, and at most kT/h. A barrier to rejoining, a change of spin or the need to line up makes the real rate lower, perhaps by powers of ten. It's the forward rate alone, in the high-pressure limit, so a small molecule at a reactor's pressure can be far slower, and a surface far faster. The rates aren't checked against measurements, and an error of 10 kJ/mol changes one 8-fold at 300 °C. The methods share their entropies, whose error can be tenfold too, and isn't in the spread.", "200 °C": {"log10_of_the_rate_per_s": {"ωB97M-V": -39.3, "PBE0-D3(BJ)": -37.6, "r²SCAN-D4": -36.4, "ωB97M(2)": -39.6, "CCSD(T)": -38.9}, "spread_across_methods_in_powers_of_ten": 3.2, "in_ωB97M-V": {"set_by": "the products' parting", "ΔH_kJ_per_mol": 554, "log10_of_the_prefactor_of_exp(−ΔH/RT)_per_s": 21.9}}, "300 °C": {"log10_of_the_rate_per_s": {"ωB97M-V": -28.6, "PBE0-D3(BJ)": -27.2, "r²SCAN-D4": -26.3, "ωB97M(2)": -28.9, "CCSD(T)": -28.3}, "spread_across_methods_in_powers_of_ten": 2.6, "in_ωB97M-V": {"set_by": "the products' parting", "ΔH_kJ_per_mol": 554, "log10_of_the_prefactor_of_exp(−ΔH/RT)_per_s": 21.8}}, "400 °C": {"log10_of_the_rate_per_s": {"ωB97M-V": -21.2, "PBE0-D3(BJ)": -20.0, "r²SCAN-D4": -19.2, "ωB97M(2)": -21.4, "CCSD(T)": -20.9}, "spread_across_methods_in_powers_of_ten": 2.2, "in_ωB97M-V": {"set_by": "the products' parting", "ΔH_kJ_per_mol": 553, "log10_of_the_prefactor_of_exp(−ΔH/RT)_per_s": 21.8}}}, "species": [{"species": "BMe2(hfac)", "name": "(hexafluoroacetylacetonato)dimethylborane", "formula": "C7H7BF6O2", "spin": "singlet", "starts_relaxed": {"by the learned potential": 24, "by DFT, until clearly higher": 3}, "in_PBE0-D3(BJ)": {"bonds_to_the_centre": [{"ligand": "Me", "count": 2, "distances_Å": {"B–C": 1.588}, "bond_order": 0.97, "relaxed_force_constant_N_per_m": 344, "ligand's_intrinsic_charge_e": -0.17}, {"ligand": "hfac", "count": 1, "binds": "by 2 of its 2 possible donor atoms", "distances_Å": {"B–O": [1.575, 1.575]}, "sum_of_those_bonds'_orders": 1.33, "ligand's_intrinsic_charge_e": -0.09}], "angles_degrees": {"C–B–C": [120], "C–B–O": [108], "O–B–O": [104]}, "centre's_charge_e": {"intrinsic": 0.42, "Bader": 2.11}, "dipole_moment_D": 1.67, "highest_filled_level_eV": -7.85, "orbital_gap_eV": 4.42, "zero_point_energy_kJ_per_mol": 385.5, "entropy_at_298_K_J_per_mol_K": 522, "strongest_harmonic_infrared_bands_[cm⁻¹,km/mol]": [[1216, 503], [1248, 554], [1276, 593], [1530, 211], [1708, 341]], "atoms_Å": "B 0.000 0.000 0.000; C -0.180 0.250 1.558; H -0.974 -0.353 2.010; H 0.746 0.023 2.092; H -0.416 1.299 1.754; C 1.106 0.795 -0.801; H 0.937 1.872 -0.730; H 1.128 0.533 -1.862; H 2.099 0.596 -0.391; F -4.523 -1.142 -1.257; C -3.623 -0.160 -1.266; F -3.515 0.297 -2.511; F -4.070 0.823 -0.492; C -2.260 -0.647 -0.768; O -1.391 0.258 -0.692; C -2.038 -1.990 -0.503; C -0.711 -2.348 -0.317; C -0.290 -3.819 -0.295; F -1.348 -4.627 -0.333; F 0.478 -4.087 -1.347; F 0.398 -4.083 0.810; O 0.247 -1.541 -0.215; H -2.819 -2.724 -0.591"}}, {"species": "BMe2", "name": "dimethylboron", "formula": "C2H6B", "spin": "doublet", "⟨S²⟩_in_ωB97M-V": 0.751, "starts_relaxed": {"by the learned potential": 16, "by DFT, until clearly higher": 1}, "in_PBE0-D3(BJ)": {"bonds_to_the_centre": [{"ligand": "Me", "count": 2, "distances_Å": {"B–C": 1.544}, "bond_order": 1.09, "relaxed_force_constant_N_per_m": 382, "ligand's_intrinsic_charge_e": -0.12}], "angles_degrees": {"C–B–C": [129]}, "centre's_charge_e": {"intrinsic": 0.25, "Bader": 1.37}, "centre's_intrinsic_spin_population": 0.91, "dipole_moment_D": 1.06, "highest_filled_level_eV": -4.94, "orbital_gap_eV": 4.09, "zero_point_energy_kJ_per_mol": 193.3, "entropy_at_298_K_J_per_mol_K": 291, "strongest_harmonic_infrared_bands_[cm⁻¹,km/mol]": [[1009, 20], [1174, 29], [1328, 125], [1450, 16], [3056, 39]], "atoms_Å": "B 0.000 0.000 0.000; C -0.591 -1.391 -0.316; H -1.678 -1.278 -0.183; H -0.285 -2.186 0.365; H -0.435 -1.714 -1.353; C 0.295 1.178 -0.953; H -0.325 1.179 -1.859; H 1.333 1.023 -1.287; H 0.269 2.165 -0.491"}}, {"species": "hfac", "name": "the neutral radical of the hexafluoroacetylacetonato ligand", "formula": "C5HF6O2", "smiles": "[O]C(=CC(=O)C(F)(F)F)C(F)(F)F", "spin": "doublet", "⟨S²⟩_in_ωB97M-V": 0.775}], "run_times": ["search over shapes, conformers and spins, with the learned potential OrbMol-v2, 3 runs (9 to 23 atoms): 27 to 67 s each on 4 vCPUs (AMD EPYC).", "PBE0-D3(BJ) relaxations and vibrations, in the DFT code (23 atoms): 263 s on 16 vCPUs (AMD EPYC).", "single points in four functionals, with PBE0's charges and bond orders, in the DFT code (23 atoms): 144 s on 16 vCPUs (AMD EPYC).", "PBE0-D3(BJ) relaxations and vibrations, in the DFT code (9 atoms): 55 s on 4 vCPUs (AMD EPYC).", "single points in four functionals, with PBE0's charges and bond orders, in the DFT code (9 atoms): 56 s on 4 vCPUs (AMD EPYC).", "PBE0-D3(BJ) relaxations and vibrations, in the DFT code (14 atoms): 222 s on 8 vCPUs (AMD EPYC).", "single points in four functionals, with PBE0's charges and bond orders, in the DFT code (14 atoms): 73 s on 8 vCPUs (AMD EPYC).", "CCSD(T) in a triple-zeta basis, and MP2 in a quadruple-zeta one, in the DFT code (23 atoms): 62 s on one H200.", "CCSD(T) in a triple-zeta basis, and MP2 in a quadruple-zeta one, in the DFT code (9 atoms): 32 s on 8 vCPUs (AMD EPYC).", "CCSD(T) in a triple-zeta basis, and MP2 in a quadruple-zeta one, in the DFT code (14 atoms): 47 s on one H100.", "PBE0-D3(BJ) single points of the two unrelaxed fragments, in the DFT code (14 atoms): 23 s on 8 vCPUs (AMD EPYC)."]}